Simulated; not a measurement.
{"formula": "Ta2AlC", "space_group": "P6_3/mmc", "property": "the elastic constants, and the bulk, shear and Young's moduli", "method": {"name": "small strains, starting from the crystal as relaxed in BEEF-vdW", "program": "VASP 6.6.1", "run_in": "BEEF-vdW", "as_run": ["VASP strained the relaxed crystal, in BEEF-vdW."], "in_general": "The cell is strained slightly along each independent direction, its atoms are relaxed, and the elastic constants are read from the stresses, in the ground state's own method and magnetic order. The moduli are Hill's means for a dense polycrystal at 0 K. They say how a perfect crystal gives at first, and nothing of when it yields or breaks. Our DFT code, VASP or ABINIT gives the forces and stresses, and our own scripts fit the constants to them. Outside our DFT code they also relax the atoms, and they correct VASP's stress for its cutoff."}, "notes": ["VASP strained the relaxed crystal, in BEEF-vdW."], "structure": {"cell": {"a": 3.091, "c": 13.958}, "sites": [["Ta", "4f", "1/3", "2/3", 0.5902], ["Al", "2c", "1/3", "2/3", 0.25], ["C", "2a", 0, 0, 0]], "relaxed_in": "BEEF-vdW", "starting_structure": "a calculated one from the Materials Project"}, "values": {"bulk_modulus_in_GPa": 197, "shear_modulus_in_GPa": 125, "Young's_modulus_in_GPa": 309}, "notes_on_the_results": {"notes": ["Elastic constants in GPa (atoms relaxed under strains of about 2%, x along a and y in the plane of a and b): C₁₁ = 342, C₁₂ = 119, C₁₃ = 129, C₃₃ = 333, C₄₄ = 154.", "A polycrystal, by Hill's mean: bulk modulus 197 GPa, shear modulus 125 GPa, Young's modulus 309 GPa, Poisson's ratio 0.24."]}, "run_times": {"this_calculation": ["The learned potential PET-OMat, finite-difference Hessian to precondition DFT's relaxation, 4 runs (8 atoms): 9 to 10 s each on 4 vCPUs (AMD EPYC), summing to 37 s.", "VASP, BEEF-vdW relaxation in a fixed cell for the elastic constants, 4 runs (8 atoms, 2,420 k-points): from 4.6 min to 37 min (both of those: 3 steps) on 16 vCPUs, summing to 62 min.", "Together these used 17 vCPU-hours."]}}